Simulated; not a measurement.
{"film": "amorphous In–Ga–Zn oxide (In:Ga:Zn = 1:3:6)", "defect": "one added H", "method": "Plane-wave PAW DFT in VASP 6.6.1, with the potentials In_d, Ga_d_GW, Zn, O and H, at 450 eV, in a periodic amorphous cell of about 72 metal atoms, made self-consistent at the one k-point (¼, ¼, ¼). Each run begins with a rough one in PBEsol, which in a charged cell gives a BRMIX warning, as it starts from neutral atoms. Every run is a single point at a structure that r²SCAN relaxed in our DFT code, in a cell that a learned potential had quenched. A defect's structure is a minimum from a search about one site. It needn't be the lowest there, nor its charge the stable one. The cell has one defect for about 100 O, and a uniform background cancels any charge. Its O are matched to the perfect film's by the least movement, which also names any vacant site, and a distance from the defect is from the nearest of that site and its H. r²SCAN and LAK are meta-GGAs, and HSE06 is a screened hybrid. A quadrupole coupling, as NMR sees it, is C_Q = eQV_zz/h, where V_zz is the largest principal value in size of the electric field gradient at the nucleus, with the atoms at rest and no spin. η is that tensor's asymmetry, from 0 to 1, and near 1 the sign of C_Q means little. Q is 2.85783 for ²H, −25.58 for ¹⁷O, 772 for ¹¹⁵In, 107 for ⁷¹Ga and 122 for ⁶⁷Zn, in mb (Pyykkö, Mol. Phys. 116, 1328, 2018), the last good to 8%. The cores are frozen, so their polarisation is left out. The atoms described are any H, any hydroxyl's O, the nearest metal to any H on metal and, where electrons are trapped, the nearby metal or pair of metals whose spheres gain most s electrons in r²SCAN. Beside an H, those must also match the metals that hold the electrons in our DFT code. If that leaves no O or no metal, the most changed one is added, which is that within 4 Å whose 1s level the defect moves most, up or down. In, Ga and Zn count as bonded to O within 2.65, 2.35 and 2.5 Å, and to H within 2.45, 2.2 and 2.25, and H to O within 1.3.", "film's_making": "The film is modelled by 8 cubic, periodic and stoichiometric cells of 154 atoms, with no surface and no hydrogen of their own. A learned potential cooled each from a melt, at 10 K/ps from 1,900 to 700 K, at no pressure. r²SCAN relaxed the cells to zero pressure, though a cube keeps a shear stress of about 1 GPa, and aged them: it put a vacancy (neutral, and +2) or a proton at each O, or a hydride beside each metal atom, relaxed, undid that and relaxed again, and kept any form that was over 0.04 eV lower with no O–O or metal–metal bond. A wider search can still find lower ones. A sputtered or ALD film isn't made so, and its structure may differ.", "known_errors": "Against PySCF's r²SCAN with all electrons in 11 small molecules, the gradients at In, Ga and Zn were on average 10 to 12% too small with the usual potentials, and 2 to 4% with semicore ones, which free the next s and p shells. With either they were about 4% too small at O, and 3% too large at H. In four cells of amorphous InGaZnO₄, semicore potentials raised In's by 10%, Ga's by 9% and Zn's by 4%. No value here is corrected for that. In five defects' cells with the usual potentials, a cutoff of 600 eV or four k-points moved an element's in r²SCAN by under 1% on average. No larger cell was tried, and no second code has repeated a film.", "lab_check": "Against seven measured couplings of Zn, Ga and O in crystalline oxides and hydroxides, r²SCAN's median miss was 20%, which misses our bar of 15%, LAK's 20% and HSE06's 18%. r²SCAN's were 20 to 26% too small at three Ga, 43% at the one Zn, and up to 17% too large at three O. With semicore potentials, which we tried afterwards, its median miss was 18%. We found none at In or H, or in a film.", "series": "Quadrupole couplings: added H atoms in amorphous In–Ga–Zn oxide (In:Ga:Zn = 1:3:6)", "cell": {"name": "cell 2, site 146", "atoms_with_no_defect": "In7 Ga21 Zn42 O84", "side_Å": 12.38, "film's_density_g/cm³": 5.44}, "charge": "−1", "hydrogen_is": "a hydroxyl", "atoms_within_4_Å_of_the_defect_or_described_below,_by_their_numbers_in_this_cell,_xyz_in_Å": "H 154: 0.00 0.00 0.00; O 71: -0.72 0.28 -0.62; O 113: 1.13 -0.38 1.10; Zn 64: -2.32 0.06 0.54; Zn 45: 2.05 -1.25 -0.40; Zn 53: -0.21 0.47 -2.55; Ga 8: -0.92 2.47 -0.41; Ga 11: 0.29 -1.11 2.55; In 1: 2.11 1.53 1.03; O 99: 0.94 2.63 -0.31; O 70: 1.45 -0.86 -2.26; O 146: -1.96 1.94 1.01; O 136: -1.49 -0.53 2.49; O 149: 3.39 0.25 -0.32; O 141: -1.36 2.34 -2.23; O 150: 1.95 -3.11 -0.05; Zn 48: -1.87 1.35 2.92; Zn 62: 2.93 0.67 -2.24; Zn 67: -2.06 -3.02 -0.87; O 106: -0.13 -2.94 2.36; O 72: 1.33 1.73 -3.11; O 104: -1.92 -0.14 -3.31; O 110: -3.74 0.71 -0.90; O 98: 1.69 1.87 3.02; In 0: -4.17 -1.50 -0.67", "about_this_form": ["A wider search in r²SCAN has since found a lower form at this site and charge.", "Its H is bonded as at charge +1, and metals nearby trap the two further electrons. Except in Ga-rich films with no In, such forms nearly always lie over their site's form at +1 in HSE06, even with the Fermi level at the conduction edge.", "The film doesn't go back once this defect is undone, so its changes include a lasting rearrangement."], "nuclei": [{"nucleus": "²H of atom 154", "is": "a hydroxyl's H", "neighbours_(and_how_many_O_each_metal_has)": "nearest O at 0.989 and 1.62 Å; its O has Zn at 1.99 Å (5 O), Zn at 2.00 Å (5 O), Ga at 2.21 Å (5 O)", "C_Q_MHz": {"r²SCAN": 0.212, "LAK": 0.21, "HSE06": 0.212}, "η": {"r²SCAN": 0.06, "LAK": 0.06, "HSE06": 0.06}}, {"nucleus": "¹⁷O of atom 71", "is": "a hydroxyl's O", "neighbours_(and_how_many_O_each_metal_has)": "Zn at 1.99 Å (5 O), Zn at 2.00 Å (5 O), Ga at 2.21 Å (5 O); H at 0.989 Å", "from_the_defect_Å": 0.99, "in_the_perfect_film": "Zn at 1.86 Å (3 O), Zn at 1.87 Å (4 O), In at 2.16 Å (5 O)", "moved_from_there_Å": 2.23, "in_the_perfect_film_in_r²SCAN": {"C_Q_MHz": 3.59, "η": 0.21}, "C_Q_MHz": {"r²SCAN": -4.12, "LAK": -4.45, "HSE06": -4.19}, "η": {"r²SCAN": 0.96, "LAK": 0.82, "HSE06": 0.94}}, {"nucleus": "¹¹⁵In of atom 0", "is": "a metal with a share of the trapped electrons", "neighbours": "O at 2.09, 2.20, 2.20 and 2.26 Å; nearest metal Zn at 2.61 Å", "from_the_defect_Å": 4.48, "in_the_perfect_film": "O at 2.08, 2.12, 2.14, 2.16 and 2.19 Å; nearest metal Zn at 3.17 Å", "moved_from_there_Å": 0.33, "s_electrons_gained_in_r²SCAN": 0.12, "in_the_perfect_film_in_r²SCAN": {"C_Q_MHz": 154, "η": 0.35}, "C_Q_MHz": {"r²SCAN": -236, "LAK": -242, "HSE06": -255}, "η": {"r²SCAN": 0.76, "LAK": 0.7, "HSE06": 0.72}}, {"nucleus": "⁶⁷Zn of atom 67", "is": "a metal with a share of the trapped electrons", "neighbours": "O at 1.91 and 1.97 Å; nearest metal In at 2.61 Å", "from_the_defect_Å": 3.76, "in_the_perfect_film": "O at 1.85, 1.86 and 1.93 Å; nearest metal Zn at 2.83 Å", "moved_from_there_Å": 0.48, "s_electrons_gained_in_r²SCAN": 0.06, "in_the_perfect_film_in_r²SCAN": {"C_Q_MHz": 55.3, "η": 0.38}, "C_Q_MHz": {"r²SCAN": 41.2, "LAK": 42.1, "HSE06": 42.4}, "η": {"r²SCAN": 0.35, "LAK": 0.35, "HSE06": 0.38}}], "other_atoms_within_4_Å": {"columns": "the atom (and its neighbours), its distance from the defect in Å, C_Q in MHz in the perfect film in r²SCAN, the same here in r²SCAN, LAK and HSE06, and η here in r²SCAN", "rows": ["O 113 (InGaZn, was InGaZn2) 1.62 -2.24 3.85 3.54 4.05 0.94", "Zn 64 (5 O, was 4 O) 2.38 -31.0 -10.4 -10.7 -10.8 0.27", "Zn 45 (4 O) 2.43 18.1 24.5 24.8 24.9 0.36", "Zn 53 (5 O, was 4 O) 2.60 37.5 -11.7 -12.0 -12.2 0.72", "Ga 8 (5 O, was 4 O) 2.67 -13.3 -15.7 -15.9 -16.5 0.74", "Ga 11 (4 O) 2.80 -19.3 16.8 16.9 17.5 0.78", "In 1 (5 O) 2.80 178 136 133 142 0.55", "O 99 (InGa2) 2.81 4.99 5.52 5.16 5.76 0.29", "O 70 (InZn3) 2.82 3.30 -3.52 -3.28 -3.71 0.74", "O 146 (GaZn3, was GaZn2) 2.94 4.95 -3.80 -3.66 -3.93 0.52", "O 136 (GaZn3) 2.95 2.27 2.58 2.39 2.72 0.19", "O 149 (InGaZn2) 3.41 2.68 -3.20 -3.00 -3.28 0.61", "O 141 (GaZn3) 3.51 -2.08 2.77 2.70 2.81 0.78", "O 150 (GaZn2) 3.68 5.57 5.61 5.20 5.81 0.47", "Zn 48 (4 O) 3.72 29.4 32.7 33.3 33.1 0.24", "Zn 62 (5 O) 3.74 -14.8 10.9 11.3 11.2 0.88", "O 106 (Ga2Zn) 3.77 4.78 4.34 4.05 4.51 0.41", "O 72 (Ga2Zn2) 3.80 2.85 2.88 2.80 2.96 0.58", "O 104 (GaZn3) 3.83 2.20 2.31 2.19 2.36 0.57", "O 110 (InGaZn2, was InGaZn) 3.91 5.24 -3.32 -3.22 -3.39 0.99", "O 98 (InGaZn) 3.93 5.47 5.22 4.93 5.38 0.41"]}, "run_times": ["r²SCAN ground state, with core levels and field gradients, in VASP, 2 runs (154 to 155 atoms): 357 to 490 s each on 16 vCPUs (AMD EPYC, Intel Xeon).", "LAK ground state, with core levels and field gradients, in VASP (155 atoms): 778 s on 16 vCPUs (Intel Xeon).", "HSE06 ground state, with core levels and field gradients, in VASP (155 atoms): 3,039 s on 16 vCPUs (Intel Xeon)."]}